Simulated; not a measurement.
{"formula": "MnAt2", "space_group": "P-3m1", "property": "magnetic ordering temperature, exchange couplings and magnons", "method": {"name": "r²SCAN+rVV10 fit to collinear orders' energies, with a classical Monte Carlo", "program": "The DFT code and UppASD 6.0.2", "known_error": "On insulators in our tests, it came within a quarter of the measured ordering temperature for 8 of 17, and was mostly too high."}, "notes": ["These values belong to the calculated collinear order, which may well not be the real one, and another order would have others.", "The couplings are from the energies of collinear orders, with the relaxed crystal held. 16 runs were made, in cells of up to 12 atoms. The k-meshes have 24 to 72 points.", "The Curie–Weiss temperature is much rougher than an ordering temperature, and can have the wrong sign where couplings compete.", "With the same couplings, quantum spins S would have mean-field and Curie–Weiss temperatures (S + 1)/S times as large as these classical ones.", "For Cr, Mn, Fe and Ni, r²SCAN's couplings are about 1.2 to 2.2 times too strong (judging by Alaei et al., arXiv:2504.15764). Classical spins order too low, which partly hides that in the temperature.", "The values leave out spin–orbit coupling.", "The remaining notes are on the crystal's structure and ground state.", "Nearly all the compounds of At from which the hull is built are copies of like elements' compounds, so a missing competing phase is likelier than usual.", "Spin–orbit coupling, left out unless a result names it, is strong in At. In our r²SCAN tests it raised four astatides' formation energies by 0.2 eV per At atom, lowered KAtF₄'s by as much, and narrowed the astatides' gaps by up to 0.9 eV.", "Without a U, the gap in r²SCAN+rVV10 of a compound with moments on an open d shell can be several times too narrow.", "With spin–orbit coupling a gap in r²SCAN+rVV10 is usually too narrow, so it needn't be nearer the real one than the gap without.", "r²SCAN+rVV10 can choose the wrong magnetic order, or give one to a crystal that really has none."], "caution": "Some of these results are doubtful; see the notes after them.", "values": {"neel_temperature_K": null}, "structure": {"cell": {"a": 4.228, "c": 7.009}, "sites": [["Mn", "1a", 0, 0, 0], ["At", "2d", "1/3", "2/3", 0.2465]], "relaxed_in": "r²SCAN+rVV10", "starting_structure": "a guess, made by putting other elements into another crystal's structure, with its cell estimated from like compounds, by learned potentials and a fit to DFT's volumes"}, "ground_state": {"method": "r²SCAN+rVV10", "program": "dft", "energy_above_hull_meV_per_atom": 0, "magnetic_order": "antiferromagnetic"}, "notes_on_the_results": {"notes": ["The fit is too poor for any of the figures below to be given as a value. Such a misfit comes from couplings of more than two spins, from orbitals that are filled differently in different orders, or from longer couplings than could be fitted.", "They are fitted to E = −Σ J e·e over pairs of unit vectors, so a positive J favours parallel spins. There are 5 couplings, out to 8.5 Å, which take in those of longer bonds. Of the couplings, 2 are too small to tell from none, and taken as none. The fit misses the energies by 0.51 meV per spin, where those energies span 7.6 meV per spin. The spins are Mn 5.0 μB, by the orders' net moments.", "The chief couplings in meV, each with the first atom's number of such neighbours and how their spins lie: Mn–Mn −0.42 (6 at 7.32 Å, 33% opposed), −0.36 (12 at 8.19 Å, 67% opposed), −0.71 (6 at 8.46 Å, 67% opposed).", "All of one atom's couplings add up to: Mn +2.02 meV. In such a sum each counts as positive where it favours this order. In the model, parallel spins lie 6.5 meV per spin above this order, with the structure held.", "Cooled in UppASD, the model ends in a spiral or canted state, 1.0 meV per spin below this order. That gain is 50.2% of the cooled state's energy. In that state the Mn–Mn pairs at 8.19 Å that are parallel in this order have a mean cosine of −0.62, and the Mn–Mn pairs at 8.46 Å that are parallel in this order have a mean cosine of −0.90. The gain is under twice what the fit misses its own energies by, so it doesn't show which state is really lower.", "In a classical Monte Carlo (UppASD) the cooled state orders at 9.1 K, against 16 K in mean field. That state isn't the collinear order that was calculated. The order's stiffness depends on distant couplings, which stand in for all longer ones, so the Monte Carlo's figure is rough. The Curie–Weiss temperature is −43 K for these classical spins."]}, "run_times": {"this_property": ["r²SCAN+rVV10 single point, 14 runs (spin-polarised): from 23 s (6 atoms, 48 k-points) to 2.4 min (12 atoms, 24 k-points) on 4 vCPUs (Intel Xeon), summing to 15 min.", "r²SCAN+rVV10 single point, 2 runs (12 atoms, 36 k-points, spin-polarised): 26 to 34 s each on 16 vCPUs (Intel Xeon).", "UppASD, classical Heisenberg Monte Carlo temperature scan with the model's ground state (4 spins and 48 couplings per cell, supercells of some thousands of spins): 28 s on 16 vCPUs (AMD EPYC).", "Together these used 84 vCPU-minutes."]}}